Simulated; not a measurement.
{"molecule": "WEtCl5", "what": "The cross section and rate for the ionisation of pentachloro(ethyl)tungsten by electrons, with its polarisability, in the gas", "formula": "C2H5Cl5W", "ligands": {"Et": "ethyl"}, "about": "Each species is calculated as one molecule in vacuum, in its lowest form found. Molecules are chosen to fill series, and some have never been made.", "series": ["The ions of WCl5X, in the gas"], "method": {"structure": "The lowest form found of the neutral, a singlet, from starts that the learned potential OrbMol-v2 proposed. It was relaxed in ωB97X-D3(BJ), in PySCF.", "cross_section": "The binary-encounter-Bethe (BEB) model of Kim and Rudd (Phys. Rev. A 50, 3954), a formula with no fitted constant, on the binding and kinetic energies of Hartree–Fock orbitals from PySCF 2.15.1. Those are in def2-TZVP. The level with the largest share (95%) of the orbital that ωB97X-D3(BJ)'s ion lacks is moved to ωB97M-V's vertical ionisation energy, as is any that lies above that, and the others keep Hartree–Fock's energies, which are often too deep. The rates depend strongly on those levels, so they're rougher than the peak. It's the total over all the ions that a collision gives, but leaves out excitation followed by autoionisation. Orbitals of like energies are listed together. Atoms beyond Ne have that basis uncontracted, and SBKJC core potentials, after Huo and Kim (Chem. Phys. Lett. 319, 576). Ionisation from those cores is left out.", "on_G₀W₀'s_levels": "The same sum, on ωB97X-D3(BJ)'s orbitals in that basis, with their binding energies from PySCF's G₀W₀ (density-fitted, by analytic continuation), and with no level moved. Each estimates a band of the photoelectron spectrum, without spin–orbit coupling, though beyond about 20 eV a real band often breaks up into satellites. Levels that DFT puts deeper than 40 eV only keep DFT's energies, and are marked so. A level's make-up is Löwdin's, in the free atoms' orbitals.", "dipole_and_polarisability": "ωB97M-V without its VV10 term, in PySCF, with all electrons in x2c-TZVPPall and diffuse functions. The polarisability is the electronic part alone, from the dipole in small static fields."}, "checks_against_measurements": ["On 1 measured peak cross section of a transition metal's compound, BEB on Hartree–Fock's levels is off by 0.30 Å² (2.0%), but that is too few to judge. BEB on G₀W₀'s levels is off by 9.7%.", "The rates, and the cross sections away from the peak, aren't checked.", "On 23 measured first photoelectron bands of transition metals' compounds (mostly closed shells), G₀W₀ is off by a mean of 0.25 eV (2.6%) and at most 0.7 eV, which passes the limit of 5% that was set beforehand. Their deeper levels aren't checked.", "On 16 measured polarisabilities (of hydrides, halides, three metallocenes and OsO4), ωB97M-V is off by a mean of 0.31 Å³ (3.6%), which passes the limit of 6% that was set beforehand, as do its trends. It had no case like this one, so this counts as unchecked."], "vertical_ionisation_energy_eV": {"ωB97M-V": 9.96, "PBE0-D3(BJ)": 9.66, "r²SCAN-D4": 9.45, "B2GP-PLYP-D3(BJ)": 9.84}, "Hartree–Fock_orbitals_[binding_eV,kinetic_eV,electrons]": [[11.1, 31.9, 2, "moved to the ionisation energy"], [11.9, 27.1, 4], [12.5, 25.1, 4], [12.8, 25.1, 4], [13.6, 26.3, 4], [14.1, 27.8, 2], [15.0, 24.3, 6], [15.4, 26.7, 2], [15.7, 22.2, 2], [16.2, 30.4, 2], [16.4, 26.7, 2], [17.0, 25.5, 4], [18.2, 23.7, 2], [23.9, 33.8, 2], [28.7, 32.2, 2], [29.2, 18.3, 2], [30.0, 16.1, 6], [31.0, 14.5, 2], [59.1, 50.5, 6], [99.8, 37.1, 2], [306.6, 435.9, 4]], "BEB_cross_section_Å²": {"10 eV": 0.00455, "12 eV": 0.294, "15 eV": 2.33, "20 eV": 8.01, "30 eV": 16.0, "50 eV": 22.7, "70 eV": 24.1, "100 eV": 23.3, "200 eV": 18.4, "500 eV": 10.7, "1000 eV": 6.44}, "its_peak": {"eV": 74, "Å²": 24.1}, "BEB_rate_coefficient_for_Maxwellian_electrons_m³_per_s": {"kT = 2 eV": {"value": 3.5e-16, "with_the_methods'_highest_and_lowest_ionisation_energies": [3.5e-16, 4e-16]}, "kT = 3 eV": {"value": 3.5e-15, "with_the_methods'_highest_and_lowest_ionisation_energies": [3.5e-15, 3.8e-15]}, "kT = 5 eV": {"value": 2.7e-14, "with_the_methods'_highest_and_lowest_ionisation_energies": [2.7e-14, 2.8e-14]}, "kT = 10 eV": {"value": 1.6e-13, "with_the_methods'_highest_and_lowest_ionisation_energies": [1.6e-13, 1.6e-13]}}, "on_G₀W₀'s_levels": {"G₀W₀_levels_[binding_eV,kinetic_eV,electrons,make-up]": [[10.1, 32.0, 2, "64% Cl 3p, 20% C 2p"], [10.9, 27.7, 4, "90% Cl 3p"], [11.4, 25.4, 4, "98% Cl 3p"], [11.7, 25.5, 4, "94% Cl 3p"], [12.3, 27.1, 2, "64% Cl 3p, 21% C 2p"], [12.5, 26.9, 2, "62% Cl 3p"], [12.8, 28.7, 2, "71% Cl 3p"], [13.6, 24.8, 6, "61% Cl 3p"], [14.0, 26.8, 2, "51% Cl 3p, 23% C 2p"], [14.2, 23.8, 2, "66% Cl 3p, 29% W 5d"], [14.5, 28.4, 4, "52% Cl 3p, 21% W 5d"], [15.2, 25.7, 2, "45% C 2p"], [15.2, 25.8, 2, "66% Cl 3p"], [16.3, 23.8, 2, "53% C 2p, 24% H 1s"], [20.8, 34.5, 2, "37% C 2s, 34% H 1s"], [24.5, 34.1, 2, "53% C 2s, 24% H 1s"], [24.7, 16.8, 4, "88% Cl 3s"], [25.1, 16.1, 4, "92% Cl 3s"], [25.9, 14.5, 2, "75% Cl 3s"], [52.9, 50.4, 6, "98% W 5p", "DFT's"], [88.9, 37.5, 2, "97% W 5s", "DFT's"], [280.3, 435.5, 4, "99% C 1s", "DFT's"]], "BEB_cross_section_Å²": {"12 eV": 0.698, "15 eV": 4.16, "20 eV": 11.2, "30 eV": 20.5, "50 eV": 27.4, "70 eV": 28.5, "100 eV": 27.3, "200 eV": 21.1, "500 eV": 12.1, "1000 eV": 7.27}, "its_peak": {"eV": 68, "Å²": 28.5}, "BEB_rate_coefficient_for_Maxwellian_electrons_m³_per_s": {"kT = 2 eV": 5.9e-16, "kT = 3 eV": 5.5e-15, "kT = 5 eV": 3.9e-14, "kT = 10 eV": 2e-13}, "agreement": "Its first level, at 10.09 eV, is 1% above ωB97M-V's vertical ionisation energy. Its peak is 19% above that on Hartree–Fock's levels, and its rate at kT = 3 eV is 55% above theirs."}, "in_ωB97M-V": {"dipole_moment_D": 2.42, "mean_polarisability_Å³": 22.6}, "atoms_in_ωB97X-D3(BJ)_Å": "W 0.000 0.000 0.000; C -0.452 -0.818 -3.131; C -0.819 0.067 -1.962; H 0.611 -0.745 -3.395; H -1.050 -0.542 -4.014; H -0.679 -1.868 -2.889; H -1.907 0.130 -1.850; H -0.429 1.111 -2.077; Cl -1.088 -2.070 -0.170; Cl -1.922 0.989 0.693; Cl 0.969 2.033 0.438; Cl 1.902 -0.522 -1.114; Cl 0.724 -0.986 1.917", "run_times": ["ωB97X-D3(BJ) relaxations of a neutral species, with its vibrations, and its single points in four functionals and with spin–orbit coupling, and its ions at that structure, its Hartree–Fock orbitals and its dipole in small fields, in PySCF (13 atoms): 1,350 s on 8 vCPUs (AMD EPYC).", "ωB97X-D3(BJ) single points of a neutral and its cation, with the neutral's Hartree–Fock orbitals and G0W0 levels, in PySCF (13 atoms): 251 s on 8 vCPUs (AMD EPYC)."]}